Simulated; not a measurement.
{"material": "NiAl(110) on Ta-ended TaN(10−12) (tungsten carbide structure)", "family": "metal films on conducting carbides and nitrides", "design": {"metal": "NiAl(110)", "substrate": "theta-TaN(10-12):Ta"}, "interface": "NiAl(110) on Ta-ended TaN(10−12) (tungsten carbide structure)", "metal_structure": "caesium chloride", "model": "A clean film on a clean face, at 0 K. It is strained to a common cell with at least six of its atoms to a layer, and never to a smaller one or a multiple of that, even where the two lattices match, so it usually meets the face at many different sites. The work of adhesion is the work to part them, or twice the metal's surface energy if that is less. The contact angle follows from it by the Young–Dupré equation.", "method": "r²SCAN+rVV10 with PAW at 450 eV, in the DFT code. The learned potential PET-MAD searched for the face's reconstruction and the film's placing, and DFT relaxed the lowest that it found, with the ceramic's lower half held and the film's outer layers rigid. There is no dipole correction. Each material's crystal and surface energy, and an insulator's band edges, were calculated once beforehand, and aren't among this design's timed runs.", "check_against_measurements": {"summary": "The work of adhesion was compared with published wetting, mostly read at second hand (Samsonov 1980, Xiao 1996, Nicholas 1998, Frage 2002, and others). Nearly all is of liquid drops, whose works were divided by 0.78, the median ratio of the liquids' measured tensions to the calculated surface energies. Only six pairs on these crystals were scored, too few for a verdict. Changes between Ag, Cu, Co and Ni on TiN were 0.89 J/m² off, against 1.68 for predicting none. The one change of substrate was 2.7 J/m² off, against a single doubtful angle for Co on ZrN, so the least change is supported only for a change of metal. On TiN and TiC, Ag, Cu, Co and Sn came out 0.5 to 1.2 J/m² too high. Pairs that reacted in the laboratory or were disputed were left out, though some are allowed here, such as Co on TiC. The angle was not scored, and the height is unchecked. Those six are all on the rock salt structure. Two that were found later, Cu on Mo₂C and Ag on Ti₂SnC, were missed by 0.1 and 0.2 J/m². The second was calculated to wet fully, so its value is just twice silver's surface energy. The other structures are unchecked, as are films of Sb, Bi and compounds.", "properties": {"work of adhesion": {"bar": "missed, with an error in a change of 1.30 J/m² where at most 0.45 was allowed, on 4 independent changes where 8 were needed", "least_change_taken_as_resolved": "1.5 J/m²"}}}, "warnings": ["This face's ending names its highest atoms, or an ionic crystal's highest cation, which needn't make up its whole outer plane.", "The film is perfectly ordered, and none of its elements is let gather at a face. Its contact angle is only formal."], "work_of_adhesion_J_per_m2": 3.32, "work_to_part_J_per_m2": 3.32, "work_to_part_before_sides_relax_J_per_m2": 4.63, "work_to_part_by_PET_MAD_J_per_m2": 3.15, "given_back_as_sides_relax_J_per_m2": {"film": 0.98, "ceramic": 0.33}, "contact_angle_degrees": 48, "metal_surface_energy_J_per_m2": 2.0, "ceramic_surface_energy_mean_of_both_faces_J_per_m2": 3.75, "first_layer_above_highest_ceramic_atom_angstrom": 1.92, "first_layer_to_nearest_ceramic_atom": {"Al–N": {"least_angstrom": 3.08, "mean_angstrom": 3.62, "film_atoms": 6, "film_atoms_near_the_least": 2, "near_means_within_angstrom": 0.35}, "Al–Ta": {"least_angstrom": 2.62, "mean_angstrom": 2.82, "film_atoms": 6, "film_atoms_near_the_least": 6, "near_means_within_angstrom": 0.35}, "Ni–N": {"least_angstrom": 3.33, "mean_angstrom": 3.41, "film_atoms": 6, "film_atoms_near_the_least": 5, "near_means_within_angstrom": 0.35}, "Ni–Ta": {"least_angstrom": 2.38, "mean_angstrom": 2.57, "film_atoms": 6, "film_atoms_near_the_least": 5, "near_means_within_angstrom": 0.35}}, "in_the_top_angstrom_of_a_cell_of_the_bare_face": "1 Ta and 1 N", "area_angstrom2": 68.4, "film_principal_strains": [0.0211, -0.0332], "angle_as_laid_between_film_shortest_in_plane_bond_and_face_shortest_repeat_degrees": 36.8, "k_mesh": [4, 2, 1], "crystals": ["TaN is indexed in P-6m2, with a = 2.930 Å, c = 2.880 Å, as DFT relaxed it. It started from the Crystallography Open Database's entry 1538016, which PET-MAD relaxed first.", "NiAl is indexed in Pm-3m, with a = 2.857 Å, as DFT relaxed it. It started from the Crystallography Open Database's entry 9008802, which PET-MAD relaxed first."], "structure_relaxed_by_PET_MAD": {"cell_angstrom": [[-5.214, 2.618, 0.0], [-5.259, -10.473, 0.0], [0.0, 0.0, 27.456]], "elements": ["N", "N", "N", "N", "Ta", "Ta", "Ta", "Ta", "N", "N", "N", "N", "Ta", "Ta", "Ta", "Ta", "N", "N", "N", "N", "Ta", "Ta", "Ta", "Ta", "N", "N", "N", "N", "Ta", "Ta", "Ta", "Ta", "N", "N", "N", "N", "Ta", "Ta", "Ta", "Ta", "N", "N", "N", "N", "Ta", "Ta", "Ta", "Ta", "N", "N", "N", "N", "Ta", "Ta", "Ta", "Ta", "Al", "Al", "Al", "Al", "Al", "Al", "Ni", "Ni", "Ni", "Ni", "Ni", "Ni", "Al", "Al", "Al", "Al", "Al", "Al", "Ni", "Ni", "Ni", "Ni", "Ni", "Ni", "Al", "Al", "Al", "Al", "Al", "Al", "Ni", "Ni", "Ni", "Ni", "Ni", "Ni", "Al", "Al", "Al", "Al", "Al", "Al", "Ni", "Ni", "Ni", "Ni", "Ni", "Ni"], "positions_angstrom": [[-3.777, -6.3, 5.5], [-2.462, -3.681, 5.5], [-1.148, -1.063, 5.5], [-5.092, -8.918, 5.5], [-5.296, -7.176, 6.269], [-3.981, -4.558, 6.269], [-2.666, -1.94, 6.269], [-1.351, 0.678, 6.269], [-5.852, -3.619, 6.782], [-4.537, -1.0, 6.782], [-3.222, 1.618, 6.782], [-7.166, -6.237, 6.782], [-7.77, -4.294, 7.394], [-6.456, -1.676, 7.394], [-5.141, 0.942, 7.394], [-9.085, -6.913, 7.394], [-4.557, -5.908, 8.01], [-3.243, -3.289, 8.01], [-1.928, -0.671, 8.01], [-5.872, -8.526, 8.01], [-6.497, -6.573, 8.775], [-5.182, -3.955, 8.775], [-3.867, -1.337, 8.775], [-2.552, 1.282, 8.775], [-7.12, -2.982, 9.154], [-5.805, -0.364, 9.154], [-4.491, 2.255, 9.154], [-8.435, -5.6, 9.154], [-3.855, -6.263, 10.013], [-2.538, -3.639, 10.012], [-1.229, -1.018, 10.041], [-5.176, -8.878, 10.04], [-5.787, -5.297, 10.446], [-4.467, -2.67, 10.445], [-3.147, -0.054, 10.486], [-7.096, -7.918, 10.486], [-7.743, -5.956, 11.227], [-6.434, -3.327, 11.221], [-5.106, -0.707, 11.226], [-3.796, 1.905, 11.263], [-3.168, -4.966, 11.685], [-1.859, -2.355, 11.716], [-5.812, -10.196, 11.781], [-4.481, -7.575, 11.715], [-5.131, -5.603, 12.57], [-3.828, -3.01, 12.568], [-2.514, -0.393, 12.686], [-6.444, -8.22, 12.685], [-7.036, -4.641, 12.732], [-5.738, -2.058, 12.731], [-4.446, 0.58, 12.782], [-8.378, -7.253, 12.782], [-8.768, -5.353, 13.729], [-7.57, -2.759, 13.734], [-6.202, -0.247, 13.728], [-10.131, -8.028, 13.806], [-8.632, -2.225, 16.072], [-6.697, 1.403, 15.851], [-10.389, -5.946, 15.85], [-11.003, -1.037, 15.814], [-9.332, 2.442, 15.792], [-12.79, -4.454, 15.788], [-10.436, -3.657, 15.08], [-8.56, 0.079, 15.076], [-7.328, 3.674, 14.991], [-8.041, -4.606, 15.969], [-6.37, -1.278, 15.968], [-4.409, 2.212, 16.15], [-9.378, -4.061, 17.912], [-7.607, -0.535, 17.913], [-5.837, 2.926, 17.96], [-11.92, -2.757, 17.869], [-10.171, 0.726, 17.869], [-8.356, 4.191, 17.948], [-9.8, -1.641, 18.021], [-8.017, 1.824, 17.922], [-11.514, -5.14, 17.922], [-7.15, -2.972, 17.923], [-5.396, 0.503, 17.908], [-8.89, -6.455, 17.907], [-8.462, -2.313, 19.936], [-6.709, 1.178, 19.936], [-10.214, -5.804, 19.936], [-11.069, -1.004, 19.936], [-9.316, 2.487, 19.936], [-12.822, -4.495, 19.936], [-10.642, -3.404, 19.936], [-8.889, 0.087, 19.936], [-7.136, 3.578, 19.936], [-8.034, -4.713, 19.936], [-6.282, -1.222, 19.936], [-4.529, 2.269, 19.936], [-9.338, -4.059, 21.956], [-7.585, -0.568, 21.956], [-5.832, 2.923, 21.956], [-11.945, -2.75, 21.956], [-10.192, 0.741, 21.956], [-8.44, 4.232, 21.956], [-9.765, -1.659, 21.956], [-8.012, 1.832, 21.956], [-11.518, -5.15, 21.956], [-7.158, -2.968, 21.956], [-5.405, 0.523, 21.956], [-8.911, -6.459, 21.956]]}, "structure_relaxed_by_DFT": {"cell_angstrom": [[-5.214, 2.618, 0.0], [-5.259, -10.473, 0.0], [0.0, 0.0, 27.456]], "elements": ["N", "N", "N", "N", "Ta", "Ta", "Ta", "Ta", "N", "N", "N", "N", "Ta", "Ta", "Ta", "Ta", "N", "N", "N", "N", "Ta", "Ta", "Ta", "Ta", "N", "N", "N", "N", "Ta", "Ta", "Ta", "Ta", "N", "N", "N", "N", "Ta", "Ta", "Ta", "Ta", "N", "N", "N", "N", "Ta", "Ta", "Ta", "Ta", "N", "N", "N", "N", "Ta", "Ta", "Ta", "Ta", "Al", "Al", "Al", "Al", "Al", "Al", "Ni", "Ni", "Ni", "Ni", "Ni", "Ni", "Al", "Al", "Al", "Al", "Al", "Al", "Ni", "Ni", "Ni", "Ni", "Ni", "Ni", "Al", "Al", "Al", "Al", "Al", "Al", "Ni", "Ni", "Ni", "Ni", "Ni", "Ni", "Al", "Al", "Al", "Al", "Al", "Al", "Ni", "Ni", "Ni", "Ni", "Ni", "Ni"], "positions_angstrom": [[-3.777, -6.3, 5.5], [-2.462, -3.681, 5.5], [-1.148, -1.063, 5.5], [-5.092, -8.918, 5.5], [-5.296, -7.176, 6.269], [-3.981, -4.558, 6.269], [-2.666, -1.94, 6.269], [-1.351, 0.678, 6.269], [-5.852, -3.619, 6.782], [-4.537, -1.0, 6.782], [-3.222, 1.618, 6.782], [-7.166, -6.237, 6.782], [-7.77, -4.294, 7.394], [-6.456, -1.676, 7.394], [-5.141, 0.942, 7.394], [-9.085, -6.913, 7.394], [-4.557, -5.908, 8.01], [-3.243, -3.289, 8.01], [-1.928, -0.671, 8.01], [-5.872, -8.526, 8.01], [-6.497, -6.573, 8.775], [-5.182, -3.955, 8.775], [-3.867, -1.337, 8.775], [-2.552, 1.282, 8.775], [-7.12, -2.982, 9.154], [-5.805, -0.364, 9.154], [-4.491, 2.255, 9.154], [-8.435, -5.6, 9.154], [-3.857, -6.264, 10.003], [-2.539, -3.639, 10.003], [-1.23, -1.017, 10.029], [-5.178, -8.88, 10.029], [-5.788, -5.29, 10.431], [-4.474, -2.672, 10.432], [-3.15, -0.053, 10.468], [-7.098, -7.916, 10.468], [-7.739, -5.955, 11.213], [-6.431, -3.328, 11.202], [-5.106, -0.711, 11.212], [-3.79, 1.903, 11.249], [-3.168, -4.967, 11.671], [-1.86, -2.354, 11.711], [-5.819, -10.193, 11.77], [-4.482, -7.576, 11.711], [-5.132, -5.612, 12.578], [-3.824, -3.006, 12.578], [-2.506, -0.386, 12.68], [-6.446, -8.234, 12.681], [-7.032, -4.653, 12.729], [-5.727, -2.056, 12.73], [-4.446, 0.57, 12.78], [-8.372, -7.249, 12.781], [-8.779, -5.321, 13.69], [-7.563, -2.761, 13.699], [-6.234, -0.258, 13.69], [-10.127, -8.031, 13.772], [-8.629, -2.23, 16.031], [-6.695, 1.387, 15.807], [-10.374, -5.94, 15.806], [-10.987, -1.043, 15.817], [-9.331, 2.448, 15.76], [-12.802, -4.461, 15.758], [-10.507, -3.641, 15.135], [-8.613, 0.118, 15.132], [-7.307, 3.664, 15.081], [-8.018, -4.597, 15.931], [-6.364, -1.304, 15.931], [-4.423, 2.215, 16.104], [-9.379, -4.063, 17.84], [-7.606, -0.532, 17.84], [-5.838, 2.927, 17.888], [-11.909, -2.766, 17.806], [-10.157, 0.723, 17.807], [-8.339, 4.183, 17.862], [-9.792, -1.645, 17.987], [-8.011, 1.821, 17.878], [-11.508, -5.143, 17.877], [-7.151, -2.97, 17.903], [-5.39, 0.494, 17.868], [-8.878, -6.453, 17.867], [-8.456, -2.315, 19.872], [-6.704, 1.176, 19.872], [-10.209, -5.806, 19.872], [-11.064, -1.006, 19.872], [-9.311, 2.486, 19.872], [-12.817, -4.497, 19.872], [-10.636, -3.406, 19.872], [-8.884, 0.085, 19.872], [-7.131, 3.576, 19.872], [-8.029, -4.715, 19.872], [-6.276, -1.224, 19.872], [-4.523, 2.267, 19.872], [-9.333, -4.06, 21.893], [-7.58, -0.569, 21.893], [-5.827, 2.922, 21.893], [-11.94, -2.751, 21.893], [-10.187, 0.74, 21.893], [-8.434, 4.231, 21.893], [-9.76, -1.66, 21.893], [-8.007, 1.831, 21.893], [-11.513, -5.151, 21.893], [-7.153, -2.969, 21.893], [-5.4, 0.522, 21.893], [-8.906, -6.46, 21.893]]}, "run_times": ["search of a film's placings with PET-MAD (104 atoms): 95 s on 16 vCPUs (AMD EPYC).", "r²SCAN+rVV10 relaxation of a slab, 5 runs (48 to 104 atoms): 35 to 294 s each on 16 vCPUs (AMD EPYC, Intel Xeon)."]}